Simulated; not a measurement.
{"formula": "LiBe2AlSe4", "space_group": "I-42m", "property": "Bader charges", "method": {"name": "r²SCAN, with Bader's analysis of the density", "program": "our DFT code", "known_error": "In our tests on over 100 crystals, our DFT code's and VASP's mean charges of an element differed by 0.01 e in the median, and by about 0.3 e at most, in perchlorates, where our DFT code's match a calculation with all the electrons."}, "notes": ["A Bader charge is not an oxidation state: in a salt it's usually smaller, and in an alloy it also counts how the atoms share the space.", "Our own script averages the atoms' charges, and gives any maximum of the density on a bond between two like atoms of a non-metal or metalloid to those atoms.", "The remaining notes are on the crystal's structure and ground state.", "The gap in r²SCAN is typically 20 to 30% too narrow, by our tests."], "structure": {"cell": {"a": 5.398, "c": 10.862}, "sites": [["Li", "2a", 0, 0, 0], ["Be", "4d", 0, 0.5, 0.25], ["Al", "2b", 0, 0, 0.5], ["Se", "8i", 0.246, 0.246, 0.3638]], "relaxed_in": "r²SCAN", "starting_structure": "a calculated one from the Alexandria database"}, "values": {"mean_charges_e": {"Li": 0.87, "Be": 1.64, "Al": 2.24, "Se": -1.6}, "mean_basin_volumes_Å3": {"Li": 3.4, "Be": 2.5, "Al": 6.2, "Se": 35.9}}, "ground_state": {"method": "r²SCAN", "program": "our DFT code", "energy_above_hull_meV_per_atom": 48, "magnetic_order": "none"}, "run_times": {"this_property": ["Our DFT code, r²SCAN single point with Bader charges (8 atoms, 245 k-points): 14 s on 4 vCPUs (Intel Xeon)."]}}